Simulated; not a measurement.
{"series": "Ions by the loss of hmds from MH(hmds), in the gas", "what_changes": "the central atom, M", "about": "These values are gathered from the members' own records, and the series may have further members that aren't given here. A pair of members is compared in the methods that have both. The methods disagree on it if two put it in opposite orders, each by more than any stated margin, and it's otherwise too close to tell if one is within that margin. Signs are counted likewise. A percentage is null where the mean size is within the margin. Agreement between methods doesn't show that they're right.", "quantities": [{"quantity": "the threshold at 0 K of dissociative attachment, with the electron on what is lost, in eV", "methods_and_checks": ["A threshold is the least energy that an electron has to bring for the parts at rest, with no barrier or resonance calculated, and a negative one means that the step gives out energy. Single points in PySCF, in a triple-zeta basis with diffuse functions (quadruple zeta for CCSD(T)), on ωB97X-D3(BJ) structures, with a shared spin–orbit shift and, unless the value is vertical, zero-point energy. A member may never have been made. Each ion has the lowest form that any start reached. Other isomers weren't searched for, and may lie lower. Thresholds of attachment aren't checked against measurements."], "members": [{"member": "e⁻ + ZnH(hmds) → ZnH + hmds⁻", "ωB97M-V": 1.43, "PBE0-D3(BJ)": 1.44, "r²SCAN-D4": 1.39, "B2GP-PLYP-D3(BJ)": 1.54}, {"member": "e⁻ + SeH(hmds) → SeH + hmds⁻", "ωB97M-V": -0.08, "PBE0-D3(BJ)": 0.07, "r²SCAN-D4": -0.11, "B2GP-PLYP-D3(BJ)": -0.01}, {"member": "e⁻ + TeH(hmds) → TeH + hmds⁻", "ωB97M-V": -0.33, "PBE0-D3(BJ)": -0.18, "r²SCAN-D4": -0.39, "B2GP-PLYP-D3(BJ)": -0.22}], "agreement": {"margin": 0.05, "all methods": {"on_each_member's_sign": {"agree": 2, "disagree": 1}, "on_each_pair's_order": {"agree": 3, "disagree": 0}}, "PBE0-D3(BJ) against ωB97M-V": {"on_each_member's_sign": {"agree": 2, "disagree": 1}, "on_each_pair's_order": {"agree": 3, "disagree": 0}, "mean_difference": 0.103, "mean_absolute_difference_as_percent_of_the_mean_size": 16.8, "mean_absolute_difference_in_changes_between_members_as_percent_of_their_mean_size": 8.0}, "r²SCAN-D4 against ωB97M-V": {"on_each_member's_sign": {"agree": 3, "disagree": 0}, "on_each_pair's_order": {"agree": 3, "disagree": 0}, "mean_difference": -0.0433, "mean_absolute_difference_as_percent_of_the_mean_size": 7.1, "mean_absolute_difference_in_changes_between_members_as_percent_of_their_mean_size": 1.7}, "B2GP-PLYP-D3(BJ) against ωB97M-V": {"on_each_member's_sign": {"agree": 2, "disagree": 0, "too_close_to_tell": 1}, "on_each_pair's_order": {"agree": 3, "disagree": 0}, "mean_difference": 0.0967, "mean_absolute_difference_as_percent_of_the_mean_size": 15.8, "mean_absolute_difference_in_changes_between_members_as_percent_of_their_mean_size": 2.3}}}, {"quantity": "the threshold at 0 K of dissociative ionisation, in eV", "methods_and_checks": ["A threshold is the least energy that an electron has to bring for the parts at rest, with no barrier or resonance calculated, and a negative one means that the step gives out energy. Single points in PySCF, in a triple-zeta basis with diffuse functions (quadruple zeta for CCSD(T)), on ωB97X-D3(BJ) structures, with a shared spin–orbit shift and, unless the value is vertical, zero-point energy. A member may never have been made. Each ion has the lowest form that any start reached. Other isomers weren't searched for, and may lie lower. The check that follows covers only the members that are marked as within it. On 16 measured thresholds of dissociative ionisation (of halomethanes, three hydrides and three carbonyls), ωB97M-V is off by a mean of 0.25 eV (2.1%), which passes the limit of 3% that was set beforehand, as do its trends."], "members": [{"member": "e⁻ + ZnH(hmds) → ZnH⁺ + hmds + 2 e⁻", "ωB97M-V": 11.85, "PBE0-D3(BJ)": 11.81, "r²SCAN-D4": 11.94, "B2GP-PLYP-D3(BJ)": 12.04}, {"member": "e⁻ + SeH(hmds) → SeH⁺ + hmds + 2 e⁻", "ωB97M-V": 12.3, "PBE0-D3(BJ)": 12.29, "r²SCAN-D4": 12.16, "B2GP-PLYP-D3(BJ)": 12.33}, {"member": "e⁻ + TeH(hmds) → TeH⁺ + hmds + 2 e⁻", "ωB97M-V": 11.34, "PBE0-D3(BJ)": 11.32, "r²SCAN-D4": 11.11, "B2GP-PLYP-D3(BJ)": 11.39}], "agreement": {"margin": 0.05, "all methods": {"on_each_member's_sign": {"agree": 3, "disagree": 0}, "on_each_pair's_order": {"agree": 3, "disagree": 0}}, "PBE0-D3(BJ) against ωB97M-V": {"on_each_member's_sign": {"agree": 3, "disagree": 0}, "on_each_pair's_order": {"agree": 3, "disagree": 0}, "mean_difference": -0.0233, "mean_absolute_difference_as_percent_of_the_mean_size": 0.2, "mean_absolute_difference_in_changes_between_members_as_percent_of_their_mean_size": 3.1}, "r²SCAN-D4 against ωB97M-V": {"on_each_member's_sign": {"agree": 3, "disagree": 0}, "on_each_pair's_order": {"agree": 3, "disagree": 0}, "mean_difference": -0.0933, "mean_absolute_difference_as_percent_of_the_mean_size": 1.3, "mean_absolute_difference_in_changes_between_members_as_percent_of_their_mean_size": 33.3}, "B2GP-PLYP-D3(BJ) against ωB97M-V": {"on_each_member's_sign": {"agree": 3, "disagree": 0}, "on_each_pair's_order": {"agree": 3, "disagree": 0}, "mean_difference": 0.09, "mean_absolute_difference_as_percent_of_the_mean_size": 0.8, "mean_absolute_difference_in_changes_between_members_as_percent_of_their_mean_size": 16.7}}}, {"quantity": "the threshold at 0 K of dissociative attachment, with the electron on what remains, in eV", "methods_and_checks": ["A threshold is the least energy that an electron has to bring for the parts at rest, with no barrier or resonance calculated, and a negative one means that the step gives out energy. Single points in PySCF, in a triple-zeta basis with diffuse functions (quadruple zeta for CCSD(T)), on ωB97X-D3(BJ) structures, with a shared spin–orbit shift and, unless the value is vertical, zero-point energy. A member may never have been made. Each ion has the lowest form that any start reached. Other isomers weren't searched for, and may lie lower. Thresholds of attachment aren't checked against measurements."], "members": [{"member": "e⁻ + ZnH(hmds) → ZnH⁻ + hmds", "ωB97M-V": 3.21, "PBE0-D3(BJ)": 3.11, "r²SCAN-D4": 3.1, "B2GP-PLYP-D3(BJ)": 3.44}, {"member": "e⁻ + SeH(hmds) → SeH⁻ + hmds", "ωB97M-V": 0.45, "PBE0-D3(BJ)": 0.42, "r²SCAN-D4": 0.22, "B2GP-PLYP-D3(BJ)": 0.55}, {"member": "e⁻ + TeH(hmds) → TeH⁻ + hmds", "ωB97M-V": 0.31, "PBE0-D3(BJ)": 0.27, "r²SCAN-D4": 0.07, "B2GP-PLYP-D3(BJ)": 0.47}], "agreement": {"margin": 0.05, "all methods": {"on_each_member's_sign": {"agree": 3, "disagree": 0}, "on_each_pair's_order": {"agree": 3, "disagree": 0}}, "PBE0-D3(BJ) against ωB97M-V": {"on_each_member's_sign": {"agree": 3, "disagree": 0}, "on_each_pair's_order": {"agree": 3, "disagree": 0}, "mean_difference": -0.0567, "mean_absolute_difference_as_percent_of_the_mean_size": 4.3, "mean_absolute_difference_in_changes_between_members_as_percent_of_their_mean_size": 2.4}, "r²SCAN-D4 against ωB97M-V": {"on_each_member's_sign": {"agree": 3, "disagree": 0}, "on_each_pair's_order": {"agree": 3, "disagree": 0}, "mean_difference": -0.193, "mean_absolute_difference_as_percent_of_the_mean_size": 14.6, "mean_absolute_difference_in_changes_between_members_as_percent_of_their_mean_size": 4.5}, "B2GP-PLYP-D3(BJ) against ωB97M-V": {"on_each_member's_sign": {"agree": 3, "disagree": 0}, "on_each_pair's_order": {"agree": 3, "disagree": 0}, "mean_difference": 0.163, "mean_absolute_difference_as_percent_of_the_mean_size": 12.3, "mean_absolute_difference_in_changes_between_members_as_percent_of_their_mean_size": 4.5}}}]}